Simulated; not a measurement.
{"formula": "CsAgCoCl4", "space_group": "P2_1/m", "property": "relaxed structure and formation energy", "method": {"name": "r²SCAN+U+rVV10 (U = 2.3 eV on Co)", "program": "dft", "known_error": "On oxides and halides with a U in our tests, it missed measured formation enthalpies by 0.03 eV per atom and volumes by 2% on average. Its competing phases and elements may have used any of our builds. Put on one zero, their energies agreed within 0.13 meV per atom in nine of ten, but about one magnetic run in fifty ended in another state."}, "notes": ["A learned potential took the relaxation's first steps, and DFT finished it. No distortion of lower symmetry was looked for, except any that an order of spins or orbitals brings, so the crystal may be unstable against one.", "The hull is built from a list of measured and predicted phases of these elements, in the same method. Most of those were relaxed by a learned potential and then loosely by DFT, which in a few left the potential's cell as it was.", "The energies of the metals with a U, and of O₂, F₂ and Cl₂, each have a shift that is fitted to measured formation enthalpies.", "A label such as Cl1 counts that element's sites, in the structure's order.", "The formation energy is relative to bcc Cs, fcc Ag, Co's fitted energy and Cl₂'s fitted energy.", "Our list of phases has no other structure of this formula, so none was compared.", "Its gap is called direct or indirect in the zone of the magnetic cell, which is twice as large as the crystal's primitive cell and folds its bands.", "In our tests on five chlorides and bromides, the gap in r²SCAN with a U was up to 1.5 eV too narrow.", "r²SCAN+U+rVV10 can choose the wrong magnetic order, or give one to a crystal that really has none."], "caution": "Some of these results are doubtful; see the notes after them.", "values": {"formation_energy_eV_per_atom": -1.288, "energy_above_hull_meV_per_atom": 42, "band_gap_eV": 2.92, "gap_is_direct": false, "least_direct_gap_eV": 2.93, "density_g_per_cm3": 3.87, "volume_Å3_per_atom": 27.05, "magnetic_order": "antiferromagnetic", "kind_of_order_is_decided_in_this_method": true, "net_moment_μB_per_formula_unit": 0.0, "dimensions_of_bonding": 3, "is_polar": false, "nearest_neighbours_Å": {"Co–Cl": 2.25, "Ag–Cl": 2.55, "Cs–Cl": 3.32}, "neighbours": {"Cs": "11 Cl at 3.32 to 3.96 Å and 1 Co at 3.89 Å", "Ag": "5 Cl (1 at 2.55, 2 at 2.74 and 2 at 2.79 Å) and 1 Co at 2.96 Å", "Co": "4 Cl (1 at 2.25, 1 at 2.26 and 2 at 2.29 Å) and 1 Ag at 2.96 Å [CoCl₄ tetrahedron, angles 102 to 114°]", "Cl1": "1 Co at 2.25 Å, 1 Ag at 2.55 Å (Co–Cl–Ag 105°) and 1 Cs at 3.32 Å", "Cl2": "1 Co at 2.26 Å and 4 Cs (1 at 3.47, 1 at 3.54 and 2 at 3.57 Å)", "Cl3": "1 Co at 2.29 Å, 2 Ag at 2.74 and 2.79 Å and 3 Cs (1 at 3.79, 1 at 3.80 and 1 at 3.96 Å)"}, "shortest_distances_of_other_pairs_Å": {"Ag–Ag": 3.94}, "lowest_mixture_of_other_formulas": [{"formula": "CsCoCl3", "space_group": "P6_3/mmc", "share_of_atoms": 0.714, "formation_energy_eV_per_atom": -1.615, "structure_is_from": "the Materials Project"}, {"formula": "AgCl", "space_group": "Fm-3m", "share_of_atoms": 0.286, "formation_energy_eV_per_atom": -0.617, "structure_is_from": "the Materials Project"}], "energy_above_that_mixture_meV_per_atom": 42}, "structure": {"cell": {"a": 5.992, "b": 7.109, "c": 9.255, "beta": 106.09}, "sites": [["Cs", "2e", 0.2335, 0.25, 0.4076], ["Ag", "2e", 0.6325, 0.25, 0.9831], ["Co", "2e", 0.1389, 0.25, 0.8069], ["Cl", "2e", 0.0727, 0.25, 0.0345], ["Cl", "2e", 0.8139, 0.25, 0.6121], ["Cl", "4f", 0.3665, -0.0012, 0.784]], "relaxed_in": "r²SCAN+U+rVV10 (U = 2.3 eV on Co)", "before_relaxation": {"source": "a calculated one from the Alexandria database", "space_group": "P2_1/m", "cell": {"a": 6.196, "b": 7.401, "c": 9.56, "beta": 108.25}, "sites": [["Cs", "2e", 0.2237, 0.25, 0.3965], ["Ag", "2e", 0.6271, 0.25, 0.9875], ["Co", "2e", 0.1351, 0.25, 0.804], ["Cl", "2e", 0.0538, 0.25, 0.0163], ["Cl", "2e", 0.8236, 0.25, 0.6039], ["Cl", "4f", 0.3548, 0.0067, 0.7916]]}}, "notes_on_the_results": {"notes": ["The lowest orders that were compared lie within 1 meV per magnetic atom of each other, so in this method the crystal would order only below about 10 K, if at all, unless other pairs of spins couple more strongly.", "Through its 5 Cl, Ag shares edges with 2 Ag and 1 Co, and corners with 3 Co. Through its 4 Cl, Co shares an edge with 1 Ag, and corners with 3 Ag. That count leaves out Cs.", "Occupations of the d shells' natural orbitals, out of 1 for each spin, with U = 2.3 eV on Co: Co, majority 1.00 × 4, 0.99 and minority 0.99 × 2, 0.13, 0.11 × 2.", "The electrons with a U may settle in several states, and this is the lowest that a search found in this cell."]}, "run_times": {"relaxation_and_ground_state": ["The learned potential PET-OMat, first guess at the structure, which DFT may not use (14 atoms): 10 s on 4 vCPUs (AMD EPYC).", "r²SCAN+U+rVV10 single point, 8 runs (14 atoms, 24 k-points): from 14 s (light settings) to 32 s (spin-polarised) on 4 vCPUs, summing to 3.0 min.", "r²SCAN+U+rVV10 single point, 13 runs (spin-polarised): from 9 s (28 atoms, 12 k-points, light settings) to 43 s (28 atoms, 60 k-points) on 16 vCPUs, summing to 4.2 min.", "r²SCAN+U+rVV10 search for the lowest filling of the orbitals (14 atoms, 6 k-points, spin-polarised, light settings): 1.9 min on 4 vCPUs (Intel Xeon).", "r²SCAN+U+rVV10 search for the lowest filling of the orbitals (28 atoms, 5 k-points, spin-polarised, light settings): 27 s on 16 vCPUs (Intel Xeon).", "r²SCAN+U+rVV10 relaxation (14 atoms, 24 k-points, spin-polarised, 6 steps): 23 s on 16 vCPUs (Intel Xeon).", "r²SCAN+U+rVV10 single point with band energies, 3 runs (28 atoms, 60 k-points, spin-polarised): from 75 s (bands at 53 k-points) to 1.9 min (bands at 15 k-points) on 16 vCPUs, summing to 4.8 min.", "Together these used 3.0 vCPU-hours."]}}